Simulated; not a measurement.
{"formula": "Sr2CaScSe4", "space_group": "P2/m", "property": "band gap", "method": {"name": "HSE06, without phonons or spin–orbit coupling", "program": "dft", "known_error": "In our tests HSE06 closed several narrow gaps, of up to 0.3 eV, and an optical one of 0.75 eV. A zero can also be false where the real crystal has a lower symmetry."}, "notes": ["The calculation keeps the crystal's symmetry, so it could miss a gap that needs orbitals or charges to order, or atoms to pair."], "caution": "Some of these results are doubtful; see the notes after them.", "values": {"band_gap_eV": 0.0}, "structure": {"cell": {"a": 7.253, "b": 4.17, "c": 7.306, "beta": 109.18}, "sites": [["Sr", "1a", 0, 0, 0], ["Sr", "1e", 0.5, 0.5, 0], ["Ca", "1f", 0, 0.5, 0.5], ["Sc", "1g", 0.5, 0, 0.5], ["Se", "2m", 0.2534, 0, 0.7281], ["Se", "2n", 0.268, 0.5, 0.2768]], "relaxed_in": "r²SCAN+rVV10", "starting_structure": "a calculated one from the Alexandria database"}, "ground_state": {"method": "r²SCAN+rVV10", "program": "dft", "energy_above_hull_meV_per_atom": 68, "band_gap_eV": 0.0, "magnetic_order": "ferromagnetic", "kind_of_order_is_decided_in_this_method": false}, "notes_on_the_results": {"notes": ["HSE06 loses the moments that r²SCAN+rVV10 has, so its result is for a state without any.", "The remaining notes are on the crystal's structure and ground state.", "DFT often gives a metal weak moments that the real one lacks, so this one's may not be real."]}, "run_times": {"this_property": ["HSE06 single point with band energies (8 atoms, 80 k-points, bands at 11 k-points, spin-polarised): 68 s on 16 vCPUs (AMD EPYC)."]}}